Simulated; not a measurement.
{"formula": "RbNp2Cl6", "space_group": "P-1", "property": "magnetic ground state among collinear orders", "method": {"name": "r²SCAN+rVV10", "program": "dft", "known_error": "On compounds of Ce, Yb and the actinides in our tests, it told rightly whether a magnet has a net moment or is an antiferromagnet in 29 of 41, and gave moments to 30 of 43 that have no magnetic order."}, "notes": ["The moments are spins alone, and a site's is that within a sphere whose radius is about 0.4 of its atom's shortest bond.", "The values with spin–orbit coupling rest on a further run, with no atom moved and the spins started along c. All the others leave it out. A small change in an actinide's spin doesn't show that the coupling matters little.", "A partly filled 5f shell has several states in r²SCAN, and a calculation can end in one that is up to 0.1 eV per atom above the lowest, with another gap and another ranking of the magnetic orders. An order of the 5f electrons can distort a crystal far more here than it really does: in our tests it strained a cubic one by 3.5%.", "The moments on neptunium are the spins alone, without the orbital moment, which opposes the spin and is usually as large or larger. The real moments on neptunium, and their order, may be quite different, or they may vanish.", "r²SCAN puts the filled 5f levels of neptunium too high and the empty ones too low, so the real gap may be much wider than r²SCAN's, as it was by 1.5 to 2 eV in our tests of three dioxides."], "caution": "Some of these results are doubtful; see the notes after them.", "values": {"magnetic_order": "antiferromagnetic", "kind_of_order_is_decided_in_this_method": true, "net_moment_μB_per_formula_unit": 0.0, "site_moments_μB": {"Np": [3.96, -3.96]}, "with_spin_orbit": {"sizes_of_spin_moments_μB": {"Np": 3.82}}, "without_it_on_the_same_k_points": {"sizes_of_spin_moments_μB": {"Np": 3.96}}, "list_of_orders": [{"order": "the ground state's order (spins opposed in none of the Np–Np pairs at 3.72 Å, half at 4.34 Å, none at 6.98 Å and half at 7.02 Å)", "energy_meV_per_magnetic_atom": -2.5}, {"order": "parallel spins", "energy_meV_per_magnetic_atom": 0}, {"order": "spins opposed in none of the Np–Np pairs at 3.72 Å, all at 4.34 Å, all at 6.98 Å and all at 7.02 Å", "energy_meV_per_magnetic_atom": 105}, {"order": "spins opposed in none of the Np–Np pairs at 3.72 Å, all at 4.34 Å, none at 6.98 Å and all at 7.02 Å", "energy_meV_per_magnetic_atom": 105}, {"order": "spins opposed in all of the Np–Np pairs at 3.72 Å, all at 4.34 Å, none at 6.98 Å and none at 7.02 Å", "energy_meV_per_magnetic_atom": 167}]}, "structure": {"cell": {"a": 5.5, "b": 7.326, "c": 7.371, "alpha": 86.43, "beta": 69.6, "gamma": 83.16}, "sites": [["Rb", "1a", 0, 0, 0], ["Np", "2i", 0.4032, 0.5076, 0.3118], ["Cl", "2i", 0.1044, 0.3598, 0.6871], ["Cl", "2i", 0.2805, 0.7881, 0.5854], ["Cl", "2i", 0.4488, 0.2582, 0.0195]], "relaxed_in": "r²SCAN+rVV10", "starting_structure": "a calculated one from the Alexandria database"}, "ground_state": {"method": "r²SCAN+rVV10", "program": "dft", "energy_above_hull_meV_per_atom": 90}, "notes_on_the_results": {"notes": ["By their coarse meshes of k-points, the list's energies can be several meV off.", "The crystal's relaxation began in space group P-31m with 9 atoms in the primitive cell, and didn't keep that symmetry.", "Spins are parallel out to 3.29 Å, and opposed in half of the Np–Np pairs at 4.35 Å and in all at 5.50 Å. The spins form (1 0 −2) layers 1.1 to 1.4 Å apart, two up and two down. The pairs that Cl bridges at over 140° are Np–Cl–Np at 5.50 Å (141°), all opposed.", "This is the lowest state found from 19 collinear starts. The list's distances and energies, per Np, are from rougher runs with fewer k-points, on one structure from earlier in the search, far from the final one. With the two compared states relaxed and with the full k-points, this state lies 209 meV per Np below parallel spins. The list leaves out further states, from +256 up.", "This order ends lower than in the list, after a relaxation that strains the crystal by up to 26.4% and shifts atoms by up to 1.21 Å.", "A start with parallel spins that is relaxed from this order's structure ends 6.8 meV per Np above it. So the larger difference holds a change of structure, and isn't only a coupling of the spins.", "The starting structure's symmetry leaves electrons in a partly filled degenerate level, so strains that split it were tried too, and led to this state. Parallel spins weren't found with it split alike, so the difference between the two isn't a coupling of spins alone.", "Spin–orbit coupling, which the search of orders leaves out, splits an f shell's levels by itself, so the real crystal may gain nothing by distorting."]}}